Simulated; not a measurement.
{"formula": "Ba4Ti11O26", "space_group": "P1", "property": "vacancy", "of": {"defect": "O vacancy", "site": ["O", "1a", 0.2154, 0.8061, 0.1505], "charge": 0}, "method": {"name": "r²SCAN supercell, relaxed in a fixed cell", "program": "dft", "known_error": "In 25 pure metals the vacancy's energy was 0.3 eV from the measured one on average and up to 1.1 eV off, and O's in twelve oxides 0.8 eV and up to 1.9; no alloy or metallic compound was checked, and of magnetic compounds only two oxides, whose O vacancies were 0.3 and 0.9 eV too high."}, "notes": ["It is in a supercell of 123 atoms that repeats every 11.1 Å.", "In the compound the chemical potential of O is at most its element's, and wherever it is lower, the vacancy costs less by as much.", "Only the neutral defect was calculated, though in a crystal with a gap a charged one may cost less.", "An element's sites are numbered in the order in which the structure lists them.", "The remaining notes are on the crystal's structure and ground state.", "In a wide-gap oxide of Ti, V, Nb, Ta, Mo or W, the gap in r²SCAN is typically 0 to 15% below the measured edge of absorption, by our tests."], "caution": "The crystal's structure or ground state is in some doubt; see the notes after the results.", "structure": {"cell": {"a": 7.789, "b": 7.837, "c": 9.935, "alpha": 76.2, "beta": 66.98, "gamma": 75.75}, "sites": [["Ba", "1a", 0, 0, 0], ["Ba", "1a", 0.209, 0.2, 0.4702], ["Ba", "1a", 0.4931, 0.9852, 0.9962], ["Ba", "1a", 0.7141, 0.2058, 0.4574], ["Ti", "1a", 0.1048, 0.3516, 0.1377], ["Ti", "1a", 0.1154, 0.8699, 0.3196], ["Ti", "1a", 0.236, 0.4556, 0.8053], ["Ti", "1a", 0.3656, 0.5852, 0.4659], ["Ti", "1a", 0.4566, 0.7777, 0.6848], ["Ti", "1a", 0.5772, 0.3563, 0.1315], ["Ti", "1a", 0.6135, 0.8746, 0.3278], ["Ti", "1a", 0.7197, 0.4558, 0.8031], ["Ti", "1a", 0.8381, 0.6148, 0.0128], ["Ti", "1a", 0.8631, 0.5858, 0.4669], ["Ti", "1a", 0.9629, 0.7726, 0.6771], ["O", "1a", 0.0705, 0.118, 0.2489], ["O", "1a", 0.0956, 0.5737, 0.9952], ["O", "1a", 0.0962, 0.6366, 0.4788], ["O", "1a", 0.2167, 0.2549, 0.9437], ["O", "1a", 0.2154, 0.8061, 0.1505], ["O", "1a", 0.2335, 0.7109, 0.6659], ["O", "1a", 0.3345, 0.379, 0.6189], ["O", "1a", 0.3398, 0.3243, 0.1497], ["O", "1a", 0.3536, 0.9089, 0.8194], ["O", "1a", 0.3615, 0.8374, 0.3512], ["O", "1a", 0.4626, 0.4457, 0.3235], ["O", "1a", 0.4698, 0.5142, 0.791], ["O", "1a", 0.4959, 0.9585, 0.5196], ["O", "1a", 0.6033, 0.6197, 0.4702], ["O", "1a", 0.6213, 0.1037, 0.2331], ["O", "1a", 0.6118, 0.5734, 0.9952], ["O", "1a", 0.7019, 0.2539, 0.9406], ["O", "1a", 0.7284, 0.7682, 0.1495], ["O", "1a", 0.7326, 0.7105, 0.6682], ["O", "1a", 0.8315, 0.3802, 0.1324], ["O", "1a", 0.8446, 0.3773, 0.6195], ["O", "1a", 0.8567, 0.8306, 0.3556], ["O", "1a", 0.8571, 0.8419, 0.8579], ["O", "1a", 0.9627, 0.5092, 0.8092], ["O", "1a", 0.9794, 0.4521, 0.3226], ["O", "1a", 0.9763, 0.9721, 0.5468]], "relaxed_in": "r²SCAN", "starting_structure": "a calculated one from the Materials Project"}, "values": {"formation_energy_with_its_atom_put_in_its_element_eV": 4.02, "the_same_with_no_atom_moved_eV": 5.38, "element_as": "O₂ molecules", "change_of_net_moment_muB": 2.0}, "ground_state": {"method": "r²SCAN", "program": "dft", "energy_above_hull_meV_per_atom": 23, "magnetic_order": "none"}, "notes_on_the_results": {"notes": ["Of the sites that DFT relaxed, the cheapest is O5.", "Relaxing moves the nearest atom, Ti, by 0.45 Å outwards. The only distance that shortens by 0.4 Å or more, to under 3.6 Å, is O–Ti, from 2.33 to 1.81 Å.", "The largest moment of a single atom, 0.3 μB, is on 1 Ti at 6.6 Å from the empty site. No start put an electron on a chosen atom, so other placements may be lower. The crystal's gap in r²SCAN is 3.03 eV, and the vacancy leaves 2.0 electrons in levels about 0.2 eV under the conduction band. In so small a cell, the vacancy's energy can lie 0.5 eV from a lone one's.", "A learned potential (PET-OMat) gave DFT its first guesses, and found no other low minimum by pushing the atoms around this vacancy. Also relaxed: O5 from the undistorted crystal, 0.02 eV higher (its largest move is Ti's 0.44 Å, its shortest new contact is O–Ti at 1.81 Å and its highest filled level lies about 3.0 eV above the valence band); O22 from its first guess, whose vacancy moves to a neighbouring O5 site, 0.07 eV higher; O8, 1.10 eV higher (its largest move is O's 0.31 Å and its highest filled level lies about 3.0 eV above the valence band); O20, 1.24 eV higher; O22 from the undistorted crystal, 1.61 eV higher; O10 from the undistorted crystal, 1.77 eV higher. O1 doesn't count, since on relaxing a neighbour moves into the vacancy. Further sites were relaxed only with that potential, which puts O9, O2, O24 and 16 more higher, though it can misrank them, but can't rule out O13.", "The remaining notes are on the crystal's structure and ground state.", "Learned potentials relaxed some other structures of this formula and put them higher, and DFT didn't calculate them, so one may still be lower."]}, "run_times": {"this_property": ["The learned potential PET-OMat, relaxations of a supercell with a vacancy (122 atoms, 26 defect positions): 4.8 min on 16 vCPUs (AMD EPYC).", "r²SCAN relaxation in a fixed cell, 22 runs (8 k-points): from 2.0 min (122 atoms, 7 steps) to 15 min (122 atoms, spin-polarised, 15 steps) on 16 vCPUs (Intel Xeon), summing to 1.9 h.", "r²SCAN single point, 56 runs: from 26 s (41 atoms, 24 k-points) to 7.4 min (122 atoms, 8 k-points, spin-polarised) on 16 vCPUs, summing to 2.8 h.", "Together these used 76 vCPU-hours.", "Its runs, timed or not, include those on the perfect crystal, but not any shared ones behind its element's energy."]}}